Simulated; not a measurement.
{"material": "amorphous Si₅₈B₃₆Zr₆ oxide", "family": "silicate glasses and oxynitrides", "design": {"base": "Si", "second": "B", "second_percent": 36, "third": "Zr", "third_percent": 6, "fourth": null, "fourth_percent": 0, "nitrogen": 0}, "nominal_atomic_percent": {"B": 12.77, "O": 64.54, "Si": 20.57, "Zr": 2.13}, "method": "One cell of this glass, which learned potentials quenched from the melt and DFT then relaxed. One cell's values scatter about the glass's. Springs kept the hot anions from pairing. So fast a quench leaves more disorder than a real glass has, and the composition may really crystallise or unmix. VASP then calculated the cells in r²SCAN+rVV10 at one k-point, without spin. A cell counts as relaxed if no force is over 0.15 eV/Å. A learned potential proposes how the ions follow a strain or a field, and directions in which it slides are pinned. That can leave one cell's modulus a fifth too high. The moduli are Voigt's averages, an upper bound. Neighbours are counted within 1.32 times the cation's usual distance to its three nearest anions, and their means are over the cations. The mean bond length averages each kind of bond's median. The formation energy is from the elements' crystals and molecules, whose runs had their own cutoff and k-meshes, with no correction. The electrons' responses are plain r²SCAN's. The spectrum is of independent electrons on a finer mesh, with the empty bands raised by HSE06's shift. Tauc's line is fitted where α is 30,000 to 100,000 per cm, and no gap is given where it ends well below the cells' lowest transitions. The index is at 633 nm, from ε∞ in a finite field, with that spectrum's dispersion.", "check_against_measurements": {"summary": "Against measurements on dense films and bulk glasses of oxides and oxynitrides, this method's mean error, and its root-mean-square error in a change, were: density 1% low and 5% (45 cases); Young's modulus 18% low and 21% (29 cases); index 1% high and 3% (34 cases); dielectric constant κ 3% low and 37% (76 cases); Tauc gap 13% low and 23% (31 cases, and 1 with no value). Over amorphous materials of all sorts, they were 1% high and 2% for 50 bond lengths, and 1% high and 13% for 53 coordination numbers. No formation energy or thermal conductivity was compared.", "properties": {"density": {"bar": "met", "least_change_taken_as_resolved": "12%"}, "Young's modulus": {"bar": "missed, with an error in a change of 21% (23% among films), against a bar of 11% and 64% for predicting no change", "least_change_taken_as_resolved": "26%"}, "refractive index": {"bar": "missed, with an error in a change of 4.1% among films, against a bar of 3.5% and 19% for predicting no change", "least_change_taken_as_resolved": "7%"}, "dielectric constant κ": {"bar": "missed, with an error in a change of 37% (45% among films), against a bar of 15% and 90% for predicting no change", "least_change_taken_as_resolved": "57%"}, "Tauc gap": {"bar": "missed, with an error in a change of 23%, against a bar of 9% and 39% for predicting no change", "least_change_taken_as_resolved": "26%"}, "mean bond length": {"bar": "missed, with an error in a change of 2.7% among films, against a bar of 2% and 22% for predicting no change", "least_change_taken_as_resolved": "4%"}, "mean coordination number": {"bar": "missed, with an error in a change of 13% (15% among films), against a bar of 10% and 69% for predicting no change", "least_change_taken_as_resolved": "17%"}}}, "atoms_in_the_cell": {"B": 12, "O": 62, "Si": 20, "Zr": 2}, "density_g_per_cm3": 2.342, "youngs_modulus_gpa": 51.257, "mean_coordination": 3.647, "mean_bond_length_angstrom": 1.57, "formation_energy_ev_per_atom": -2.857, "static_dielectric_constant": 4.32, "refractive_index": 1.518, "bulk_modulus_gpa": 35.84, "shear_modulus_gpa": 20.314, "electronic_dielectric_constant": 2.275, "hse06_gap_between_levels_at_gamma_ev": 6.755, "failures": [], "structure_from_the_learned_potential": {"cubic_cell_side_angstrom": 10.994, "positions_angstrom": {"B": [[6.179, 8.635, 6.139], [7.604, 0.306, 2.801], [7.868, 3.535, 0.265], [10.776, 3.112, 9.788], [6.905, 6.568, 4.685], [10.696, 6.788, 9.953], [1.379, 10.8, 10.723], [0.843, 6.144, 1.081], [7.024, 10.791, 5.138], [5.888, 6.069, 10.002], [0.073, 2.925, 1.2], [4.236, 1.045, 7.057]], "O": [[6.603, 3.346, 6.42], [0.929, 2.857, 2.228], [9.18, 3.902, 3.734], [1.738, 0.37, 5.654], [7.992, 1.857, 8.052], [8.052, 1.559, 3.121], [5.501, 1.197, 7.549], [4.612, 6.132, 1.431], [2.861, 10.202, 3.155], [10.25, 6.333, 4.429], [9.98, 9.207, 8.298], [5.412, 5.722, 6.712], [3.696, 10.795, 7.303], [9.777, 2.603, 1.45], [9.98, 4.404, 6.203], [1.483, 4.922, 7.106], [6.163, 8.173, 1.707], [7.373, 1.025, 5.62], [1.265, 8.126, 3.465], [1.559, 0.084, 1.071], [4.893, 6.571, 9.193], [10.087, 1.951, 9.664], [4.847, 2.098, 10.271], [3.52, 2.052, 6.497], [3.483, 4.237, 10.788], [9.59, 6.459, 9.19], [7.631, 2.339, 10.611], [0.795, 2.494, 6.727], [10.832, 3.961, 8.731], [0.135, 10.387, 10.332], [2.847, 9.007, 5.428], [3.104, 6.898, 7.226], [2.131, 2.852, 4.486], [3.095, 4.306, 2.434], [10.791, 6.34, 0.24], [5.871, 9.849, 9.984], [4.209, 10.758, 0.945], [6.803, 7.784, 5.3], [5.347, 8.267, 7.164], [0.514, 7.366, 6.789], [2.132, 6.191, 0.674], [0.669, 7.584, 9.394], [1.843, 6.132, 4.877], [7.535, 10.816, 1.549], [6.148, 6.299, 3.586], [0.468, 3.361, 10.948], [7.208, 10.463, 3.839], [7.854, 5.689, 5.138], [7.468, 5.05, 8.245], [0.583, 5.827, 2.389], [2.425, 10.944, 9.869], [6.405, 9.968, 6.027], [3.984, 7.836, 3.34], [9.018, 8.754, 10.806], [4.976, 3.858, 8.394], [5.895, 4.782, 10.508], [8.541, 10.942, 9.748], [7.093, 6.75, 10.144], [1.491, 9.545, 7.651], [8.584, 4.513, 10.6], [7.537, 3.683, 1.591], [3.257, 1.67, 2.434]], "Si": [[4.773, 3.668, 9.995], [2.019, 1.961, 5.818], [5.237, 7.156, 2.531], [8.54, 1.549, 9.53], [0.211, 3.942, 7.161], [0.385, 8.427, 8.013], [1.77, 6.365, 6.486], [2.973, 0.174, 1.881], [0.719, 6.618, 3.787], [6.151, 4.491, 7.45], [8.23, 5.678, 9.548], [9.725, 9.804, 9.815], [9.313, 5.068, 4.861], [8.628, 2.945, 2.555], [4.668, 6.872, 7.593], [2.379, 2.937, 2.89], [2.411, 10.145, 6.493], [6.874, 1.828, 6.908], [3.342, 5.199, 1.097], [2.742, 8.754, 3.816]], "Zr": [[4.42, 0.17, 10.032], [7.133, 9.273, 0.374]]}}, "structure_relaxed_by_dft": {"cubic_cell_side_angstrom": 10.978, "positions_angstrom": {"B": [[6.153, 8.633, 6.14], [7.578, 0.297, 2.772], [7.845, 3.551, 0.26], [10.765, 3.121, 9.802], [6.881, 6.557, 4.695], [10.675, 6.789, 9.934], [1.377, 10.789, 10.701], [0.838, 6.132, 1.073], [7.005, 10.781, 5.119], [5.872, 6.054, 10.004], [0.076, 2.924, 1.23], [4.248, 1.052, 7.057]], "O": [[6.605, 3.352, 6.389], [0.924, 2.842, 2.264], [9.146, 3.892, 3.749], [1.762, 0.374, 5.643], [8.001, 1.884, 8.037], [8.01, 1.559, 3.093], [5.521, 1.203, 7.528], [4.613, 6.115, 1.408], [2.869, 10.178, 3.13], [10.231, 6.314, 4.425], [9.97, 9.207, 8.268], [5.39, 5.724, 6.696], [3.713, 10.779, 7.296], [9.759, 2.611, 1.467], [9.953, 4.393, 6.212], [1.481, 4.902, 7.098], [6.16, 8.145, 1.72], [7.388, 1.023, 5.605], [1.258, 8.116, 3.471], [1.564, 0.106, 1.062], [4.878, 6.554, 9.192], [10.068, 1.963, 9.684], [4.843, 2.069, 10.227], [3.514, 2.064, 6.53], [3.48, 4.214, 10.764], [9.576, 6.459, 9.158], [7.607, 2.35, 10.595], [0.787, 2.481, 6.734], [10.814, 3.962, 8.736], [0.127, 10.384, 10.321], [2.866, 8.994, 5.415], [3.086, 6.892, 7.233], [2.15, 2.862, 4.502], [3.086, 4.307, 2.429], [10.766, 6.338, 0.237], [5.871, 9.795, 9.955], [4.215, 10.745, 0.922], [6.763, 7.774, 5.299], [5.327, 8.265, 7.172], [0.504, 7.346, 6.772], [2.127, 6.172, 0.658], [0.668, 7.587, 9.379], [1.844, 6.112, 4.87], [7.536, 10.782, 1.518], [6.126, 6.265, 3.595], [0.478, 3.366, 10.963], [7.16, 10.451, 3.814], [7.835, 5.687, 5.163], [7.455, 5.062, 8.22], [0.588, 5.821, 2.385], [2.423, 10.911, 9.838], [6.38, 9.967, 6.019], [3.967, 7.797, 3.326], [9.019, 8.727, 10.767], [4.981, 3.851, 8.372], [5.893, 4.756, 10.492], [8.524, 10.933, 9.719], [7.078, 6.744, 10.149], [1.502, 9.523, 7.631], [8.575, 4.514, 10.571], [7.524, 3.71, 1.59], [3.261, 1.67, 2.44]], "Si": [[4.77, 3.643, 9.97], [2.024, 1.968, 5.83], [5.228, 7.122, 2.532], [8.525, 1.558, 9.523], [0.201, 3.931, 7.166], [0.386, 8.417, 7.989], [1.765, 6.345, 6.48], [2.984, 0.181, 1.867], [0.716, 6.604, 3.786], [6.145, 4.495, 7.421], [8.217, 5.684, 9.526], [9.711, 9.801, 9.786], [9.288, 5.059, 4.873], [8.596, 2.949, 2.556], [4.649, 6.868, 7.595], [2.384, 2.936, 2.903], [2.429, 10.128, 6.482], [6.892, 1.839, 6.887], [3.339, 5.184, 1.084], [2.744, 8.737, 3.805]], "Zr": [[4.419, 0.138, 9.979], [7.131, 9.218, 0.368]]}}, "run_times": ["melt and quench on the learned potential PET-MAD-S 1.6 (with VASP's single points, to correct its pressure), 6 runs (96 to 104 atoms): 6,423 to 8,029 s each on 4 vCPUs (AMD EPYC).", "r²SCAN+rVV10 relaxation in VASP, 6 runs (96 to 104 atoms): 224 to 1,095 s each on 16 vCPUs (AMD EPYC, Intel Xeon).", "r²SCAN response to a field in VASP, 4 runs (96 to 104 atoms): 953 to 1,953 s each on 16 vCPUs (AMD EPYC, Intel Xeon).", "r²SCAN response to a field in VASP (again, by damped steps, as the Born charges had missed their sum rule), 4 runs (96 to 104 atoms): 841 to 2,692 s each on 16 vCPUs (AMD EPYC, Intel Xeon).", "r²SCAN+rVV10 force constants in VASP, 4 runs (96 to 104 atoms): 368 to 4,796 s each on 16 vCPUs (AMD EPYC, Intel Xeon).", "r²SCAN+rVV10 elastic constants in VASP, 6 runs (96 to 104 atoms): 747 to 1,231 s each on 16 vCPUs (AMD EPYC).", "HSE06 levels in VASP, 4 runs (96 to 104 atoms): 94 to 221 s each on 16 vCPUs (AMD EPYC, Intel Xeon).", "r²SCAN optical spectrum in VASP, 4 runs (96 to 104 atoms): 327 to 722 s each on 16 vCPUs (AMD EPYC, Intel Xeon)."]}